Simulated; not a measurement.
{"formula": "Sb2Se3", "space_group": "Pnma", "property": "a dopant's or impurity's charge states, levels and formation energy", "of": {"defect": "interstitial C"}, "series": ["Guests between the atoms in Sb2Se3 (Pnma)", "C between the atoms in different crystals"], "results": {"r²SCAN+rVV10": {"method": {"name": "r²SCAN+rVV10 supercell at one k-point, searched from several starting structures in PBEsol, corrected for its size, and set against HSE06's band edges, with the energies of the states that are stable or nearly so from a larger supercell of 120 atoms at four k-points", "program": "VASP 6.6.1 for the supercells and the alignment of the band edges, and our DFT code for the host's permittivities, gap in HSE06 and competing phases, with our own scripts for the search, the relaxations and the size correction", "known_error": "As it's run here, against 10 measured levels of interstitials (all in Si or Ge), this method was 0.08 eV off on average, or 7% of the gap (18% at worst), where guessing mid-gap is 27% off. Any that it didn't find in the gap (2) count as at its edge. That passed our mark. The tests of the method as it's run here weren't blind: the calculation, and our rules for which values count, were refined after results on those cases had been seen, though nothing was fitted to them. Formation energies were checked only for 8 interstitial 3d metals in Si, and were 0.43 eV (16%) from measured ones on average, and mostly too low.", "formation_energies": "They are VASP's, all raised by 0.04 eV, which is our DFT code's difference from it on single points at a charge of −2, each with its own elements. That is because VASP's PAW files here are lighter."}, "values": {"host_band_gap_in_HSE06_eV": 1.41, "stable_charges": [4, 2, -2], "transition_levels": [{"charges": "+4/+2", "above_valence_band_eV": 0.39, "below_conduction_band_eV": 1.02}, {"charges": "+2/-2", "above_valence_band_eV": 0.64, "below_conduction_band_eV": 0.77}], "formation_energy_with_fermi_level_at_valence_band_top_eV": {"+4": 1.23, "+3": 1.84, "+2": 2.01, "+1": 3.04, "0": 3.79, "-1": 4.26, "-2": 4.59}, "formation_energy_with_fermi_level_in_mid_gap_eV": 3.18, "growth_for_these_energies": {"favours_the_defect": "most", "chemical_potentials_from_elements_at_0_K_eV": {"C": 0.0}, "in_equilibrium_with": ["elemental C"]}, "capture_of_a_carrier": {"check_of_the_relaxation_energy": {"method": "r²SCAN+rVV10 in VASP, on its own structures, corrected for each cell's size", "in_120_atoms_with_four_k_points_eV": 0.3}, "charge_before": 4, "captures": "electron", "zero_phonon_line_eV": 0.8, "mean_phonon_energy_meV": 22, "huang_rhys_factor": 10.9, "classical_barrier_to_nonradiative_capture_eV": 0.32, "emission_peak_if_radiative_eV": 0.55, "emission_width_at_300_K_eV": 0.27}}, "bader_charges": {"method": "Bader's partition of r²SCAN+rVV10's density in our DFT code, on VASP's structures and spins, in units of e. They are usually much smaller than formal charges.", "by_the_cell's_charge": {"+4": {"guest": -0.77, "nearest_neighbours": [{"element": "Se", "count": 2, "mean_charge": 0.13, "in_the_perfect_crystal": -0.66}]}, "+2": {"guest": -0.7, "nearest_neighbours": [{"element": "Sb", "count": 1, "mean_charge": 1.05, "in_the_perfect_crystal": 1.01}, {"element": "Se", "count": 3, "mean_charge": -0.19, "in_the_perfect_crystal": -0.67}]}, "−2": {"guest": -1.2, "nearest_neighbours": [{"element": "Sb", "count": 3, "mean_charge": 1.06, "in_the_perfect_crystal": 1.0}, {"element": "Se", "count": 1, "in_the_perfect_crystal": -0.69}]}}}, "second_code": {"method": "Our DFT code repeated the stable states in r²SCAN+rVV10 as single points on VASP's structures and spins, with its own PAW files and its own energies of the elements. It then searched each for a lower electronic state, with the spin free and the atoms held. The structures, the band edges, any change in a larger supercell and any hydrogen-like estimate are taken from the first calculation, so those aren't checked.", "levels_above_valence_band": {"(+4/+2)": {"VASP_eV": 0.39, "dft_eV": 0.41, "difference_as_percent_of_the_gap": 0.9}, "(+2/−2)": {"VASP_eV": 0.64, "dft_eV": 0.65, "difference_as_percent_of_the_gap": 0.6}}, "formation_energy_from_the_elements_in_mid_gap": {"VASP_eV": 3.14, "dft_eV": 3.18, "difference_as_percent": 1.1}, "search_by_charge": {"+4": "It found no state more than 0.05 eV lower.", "+2": "It found no state more than 0.05 eV lower.", "−2": "It found no state more than 0.05 eV lower."}}}, "HSE06": {"method": {"name": "HSE06 supercell at one k-point, with the atoms relaxed from where r²SCAN+rVV10 left them after a search in PBEsol, and corrected for its size, with r²SCAN+rVV10's changes of energy in a larger supercell of 120 atoms at four k-points", "program": "Our DFT code, after the semilocal runs in VASP 6.6.1, with our own scripts for the search, the relaxations and the size correction", "known_error": "As it's run here, against 9 measured levels of interstitials (all in Si or Ge), this method was 0.13 eV off on average, or 12% of the gap (28% at worst), where guessing mid-gap is 26% off. Any that it didn't find in the gap (2) count as at its edge. That missed our pass mark, since it lacked over a fifth of the levels. It gave no value for 1 more. The tests of the method as it's run here weren't blind: the calculation, and our rules for which values count, were refined after results on those cases had been seen, though nothing was fitted to them."}, "values": {"host_band_gap_eV": 1.44, "stable_charges": [4, 2, -2], "transition_levels": [{"charges": "+4/+2", "above_valence_band_eV": 0.33, "below_conduction_band_eV": 1.11}, {"charges": "+2/-2", "above_valence_band_eV": 0.7, "below_conduction_band_eV": 0.74}]}}, "DD-RSH-CAM": {"method": {"name": "DD-RSH-CAM supercell at one k-point, with the atoms relaxed from where r²SCAN+rVV10 left them after a search in PBEsol, and corrected for its size, with r²SCAN+rVV10's changes of energy in a larger supercell of 120 atoms at four k-points", "program": "Our DFT code, after the semilocal runs in VASP 6.6.1, with our own scripts for the search, the relaxations and the size correction", "known_error": "As it's run here, against 9 measured levels of interstitials (all in Si or Ge), this method was 0.23 eV off on average, or 20% of the gap (54% at worst), and mostly too high, where guessing mid-gap is 26% off. Any that it didn't find in the gap (2) count as at its edge. That missed our pass mark, since it lacked over a fifth of the levels. It gave no value for 1 more. The tests of the method as it's run here weren't blind: the calculation, and our rules for which values count, were refined after results on those cases had been seen, though nothing was fitted to them."}, "values": {"host_band_gap_eV": 1.37, "stable_charges": [4, 2, -2], "transition_levels": [{"charges": "+4/+2", "above_valence_band_eV": 0.31, "below_conduction_band_eV": 1.06}, {"charges": "+2/-2", "above_valence_band_eV": 0.67, "below_conduction_band_eV": 0.71}]}}}, "formation_energy_from_the_elements_in_mid_gap": {"about": "The guest comes from its element at 0 K, and any atom that it replaces returns to its own, so no compound limits their chemical potentials. The Fermi level is in the middle of HSE06's gap, and each method has its own lowest charge there. The elements have r²SCAN's structures and magnetic orders in each method, but for weak moments and moves worth under 0.05 eV, and any change that r²SCAN found in a larger supercell is added in each. Unless it's noted otherwise, the r²SCAN and rev-vdW-DF2 values are VASP's, shifted by our DFT code's difference from it on single points in r²SCAN. The HSE06 value comes from the same code and supercells as its levels, with no dispersion forces. The rev-vdW-DF2 value comes from single points in VASP on r²SCAN's structures and spins, at each charge within 0.5 eV of the lowest in r²SCAN. HSE06's and rev-vdW-DF2's formation energies haven't been checked against measurements.", "r²SCAN+rVV10": {"program": "VASP, shifted towards our DFT code", "charge": -2, "energy_eV": 3.18}, "HSE06": {"program": "our DFT code", "charge": -2, "energy_eV": 3.35, "by_charge_with_fermi_level_at_valence_band_top_eV": {"+4": 1.32, "+2": 1.99, "−2": 4.8}}, "rev-vdW-DF2": {"program": "VASP, shifted towards our DFT code", "charge": -2, "energy_eV": 3.14}, "agreement": {"on_the_sign": "they agree", "spread_eV": 0.21, "spread_as_percent_of_the_mean_size": 7}}, "explaining_quantities": {"about": "These are for the first supercell, and the charges that came out stable, except those whose energy is only an estimate. Each functional relaxes from the last one's structure, and stops once it's predicted to gain under 8 meV more (16 in r²SCAN, after its first step), so distances may be a few hundredths of an Å off its own minimum, or still the last one's. One k-point can split bonds that should be equal, by as much as 6% for a soft centre in a narrow gap, and so a splitting of that size doesn't show a real distortion. A guest's move off its site may be false too. Orbitals are Kohn–Sham ones at the supercell's one k-point, which misses the band edges, and count from that functional's own valence-band top with no correction for the cell's charge, so they aren't transition levels. The nearest atoms needn't all be bonded.", "host_band_edges_on_r²SCAN+rVV10's_structure_with_the_mean_potentials_aligned": {"r²SCAN+rVV10": {"valence_band_top_eV": 0.0, "conduction_band_bottom_eV": 1.09}, "HSE06": {"valence_band_top_eV": -0.2, "conduction_band_bottom_eV": 1.21}}, "host_static_permittivity_in_r²SCAN_principal_values": [12.8, 101.4, 108.6], "r²SCAN+rVV10": {"moments_and_shares": "within VASP's atomic spheres", "by_charge": {"+4": {"nearest_atoms_Å": {"Se": [1.79, 1.82], "Sb": [2.27, 3.58]}, "largest_move_of_a_host_atom_Å": 0.64, "the_cell's_moment_μB": 0, "highest_filled_orbital": {"eV": -0.13, "percent_on_the_guest": 0}, "lowest_empty_orbital": {"eV": 0.67, "percent_on_the_guest": 9}}, "+2": {"nearest_atoms_Å": {"Se": [1.98, 1.99, 2.01], "Sb": [2.27]}, "largest_move_of_a_host_atom_Å": 1.39, "the_cell's_moment_μB": 0, "highest_filled_orbital": {"eV": -0.12, "percent_on_the_guest": 0}, "lowest_empty_orbital": {"eV": 1.19, "percent_on_the_guest": 3}}, "-2": {"nearest_atoms_Å": {"Se": [1.92], "Sb": [2.18, 2.27, 2.28]}, "largest_move_of_a_host_atom_Å": 1.02, "the_cell's_moment_μB": 0, "highest_filled_orbital": {"eV": 0.27, "percent_on_the_guest": 8}, "lowest_empty_orbital": {"eV": 1.36, "percent_on_the_guest": 0}}}}, "HSE06": {"moments_and_shares": "Hirshfeld's and Voronoi's, in our DFT code", "by_charge": {"+4": {"nearest_atoms_Å": {"Se": [1.77, 1.82], "Sb": [2.26, 3.6]}, "largest_move_of_a_host_atom_Å": 0.69, "the_cell's_moment_μB": 0, "highest_filled_orbital": {"eV": -0.12, "percent_on_the_guest": 0}, "lowest_empty_orbital": {"eV": 1.08, "percent_on_the_guest": 9}}, "+2": {"nearest_atoms_Å": {"Se": [1.97, 1.98, 2.0], "Sb": [2.24]}, "largest_move_of_a_host_atom_Å": 1.38, "the_cell's_moment_μB": 0, "highest_filled_orbital": {"eV": -0.12, "percent_on_the_guest": 0}, "lowest_empty_orbital": {"eV": 1.62, "percent_on_the_guest": 2}}, "-2": {"nearest_atoms_Å": {"Se": [1.91], "Sb": [2.17, 2.24, 2.24]}, "largest_move_of_a_host_atom_Å": 1.03, "the_cell's_moment_μB": 0, "highest_filled_orbital": {"eV": 0.29, "percent_on_the_guest": 8}, "lowest_empty_orbital": {"eV": 1.81, "percent_on_the_guest": 0}}}}, "DD-RSH-CAM": {"moments_and_shares": "Hirshfeld's and Voronoi's, in our DFT code", "by_charge": {"+4": {"nearest_atoms_Å": {"Se": [1.78, 1.82], "Sb": [2.27, 3.59]}, "largest_move_of_a_host_atom_Å": 0.67, "the_cell's_moment_μB": 0, "highest_filled_orbital": {"eV": -0.13, "percent_on_the_guest": 0}, "lowest_empty_orbital": {"eV": 1.03, "percent_on_the_guest": 9}}, "+2": {"nearest_atoms_Å": {"Se": [1.97, 1.98, 2.0], "Sb": [2.25]}, "largest_move_of_a_host_atom_Å": 1.38, "the_cell's_moment_μB": 0, "highest_filled_orbital": {"eV": -0.12, "percent_on_the_guest": 0}, "lowest_empty_orbital": {"eV": 1.53, "percent_on_the_guest": 2}}, "-2": {"nearest_atoms_Å": {"Se": [1.91], "Sb": [2.17, 2.25, 2.26]}, "largest_move_of_a_host_atom_Å": 1.03, "the_cell's_moment_μB": 0, "highest_filled_orbital": {"eV": 0.28, "percent_on_the_guest": 9}, "lowest_empty_orbital": {"eV": 1.72, "percent_on_the_guest": 0}}}}}, "structure": {"host": {"relaxed_in": "r²SCAN+rVV10", "relaxed_by": "our DFT code", "cell": {"a": 12.011, "b": 3.989, "c": 11.609}, "sites": [["Sb", "4c", 0.0304, 0.25, 0.171], ["Sb", "4c", 0.3552, 0.25, 0.9615], ["Se", "4c", 0.0531, 0.25, 0.6286], ["Se", "4c", 0.2104, 0.25, 0.3061], ["Se", "4c", 0.3721, 0.25, 0.5542]], "starting_structure": "a measured one from the Crystallography Open Database"}, "defect_in_r²SCAN+rVV10": {"supercell_vectors_Å": [[0.0, 0.0, -11.609], [0.0, -11.966, 0.0], [-12.011, 0.0, 0.0]], "the_16_nearest_atoms_from_the_guest_by_charge_Å": {"+4": [["Se", -1.34, 0.1, 1.18], ["Se", -0.14, 0.02, -1.81], ["Sb", 2.04, -0.05, 1.0], ["Sb", -2.78, 2.08, -0.86], ["Sb", -2.8, -2.11, -0.87], ["Se", 3.05, 1.88, -0.53], ["Se", 1.06, 1.88, 2.97], ["Se", 3.07, -1.98, -0.52], ["Se", 1.03, -1.95, 2.97], ["Sb", 1.39, -2.14, -3.44], ["Sb", 1.41, 2.16, -3.43], ["Sb", 1.88, 3.91, 0.72], ["Se", 0.13, -3.97, -1.89], ["Se", 0.15, 4.01, -1.91], ["Sb", 1.88, -4.01, 0.7], ["Se", -1.83, 3.96, 1.07]], "+2": [["Se", 1.61, 0.72, 0.9], ["Se", 0.66, -1.13, -1.5], ["Se", -1.1, -0.98, 1.37], ["Sb", -1.28, 1.68, -0.84], ["Sb", 1.15, -1.33, 2.85], ["Sb", -0.45, -3.34, -0.47], ["Se", 0.87, 2.83, -1.89], ["Se", -1.41, 2.75, 2.02], ["Se", 1.82, -3.33, 1.06], ["Se", -2.18, 0.78, -3.21], ["Sb", 1.02, 2.71, 2.93], ["Se", -4.2, 0.72, -0.22], ["Sb", 3.56, 0.74, -2.88], ["Sb", -2.48, 0.83, 3.89], ["Sb", -0.93, -1.29, -4.5], ["Sb", -0.3, 4.83, -0.56]], "-2": [["Se", 0.6, -0.03, -1.82], ["Sb", -2.13, -0.02, 0.48], ["Sb", 1.07, 1.75, 0.97], ["Sb", 1.08, -1.74, 1.0], ["Se", -1.16, 2.08, 2.33], ["Se", -1.15, -2.08, 2.34], ["Se", 2.06, 0.01, 2.93], ["Se", -2.91, 1.86, -1.5], ["Se", -2.9, -1.87, -1.49], ["Sb", -0.84, 1.98, -3.2], ["Sb", -0.83, -2.04, -3.19], ["Se", 3.99, 0.03, -0.04], ["Se", 0.15, 3.92, -0.89], ["Se", 0.16, -3.93, -0.88], ["Sb", -0.11, 0.02, 4.52], ["Sb", -2.2, 3.97, 0.16]]}}}, "notes": {"on all the methods": ["Charges from +4 to −2 were calculated, in a supercell of 60 atoms whose images lie 11.6 Å apart. There, at one mean-value k-point, away from Γ, VASP relaxed 260 defect structures with PBEsol, and then, with r²SCAN+rVV10, the best at each charge that the defect held. A relaxation stops, often at its first step in the second functional, once it is predicted to gain under 4 meV more in the first or 8 meV in the second (16 after its first step), and that gain is counted. One that runs out of steps may have up to 50 meV left. The size correction (after Kumagai and Oba) uses a static permittivity of 13 to 109 by axis. Of the structures in PBEsol, 168 began from random places, at charges of +4, +3, +2, +1, 0, −1 and −2, and 20 of these came to no usable end. An earlier best structure at each such charge was also relaxed further in PBEsol, towards a tolerance of 0.2 meV. Where PBEsol left other forms near the best there, the lowest few were relaxed in r²SCAN+rVV10 too. Last, 14 in PBEsol began from the best structure of a nearby charge. That stage, with its finds carried to nearby charges, lowered the first supercell's own state by 0.16 eV at 0. Since the first supercell's size can decide between close structures, one more of them, at a charge of +4, was relaxed in r²SCAN+rVV10 in a larger one too. No clearly lower state came of that.", "Only its likeliest places and some random ones were calculated, so a lower one may have been missed.", "A guest that takes a host atom's site, and leaves that atom between the others, can count as this defect too, but the search often misses such forms. The values aren't compared with those of the two as separate defects, which may cost less.", "Only the nearest neighbours are listed, so longer bonds may be left out.", "Every value leaves out spin–orbit coupling, which in r²SCAN+rVV10 narrows the host's gap by 0.09 eV (8%).", "The host was relaxed with its symmetry kept. On a coarser k-mesh that both codes took, VASP's gap with the supercell's PAW files differs from our DFT code's in HSE06 by −0.030 eV (−2.1%), and in DD-RSH-CAM by −0.054 eV (−4.0%). The conduction-band bottom is set by our DFT code's gap, so depths below it from VASP's cells would change by as much against VASP's own.", "DD-RSH-CAM's share of exact exchange comes from the electronic permittivity in r²SCAN, and wasn't made self-consistent. Fitted to the screening in the random-phase approximation on r²SCAN's bands, its inverse range is 1.19 Å⁻¹.", "The search can still miss a lower structure. In 91 settled defects of a random sample, twelve further random starting structures at each charge that they held lowered the least energy at some Fermi level by over 0.1 eV in 11, in r²SCAN's first supercell. The median of those falls was 0.4 eV (17% of the gap), and the largest 1.9 eV. Counting unstable charges too, 27 of 424 states fell by over 0.1 eV. This record's search had one more round than was tested there, and how often that still misses a structure wasn't measured.", "At a charge of 0, the search's last stage replaced its earlier state, for a gain of under 0.5 eV. That earlier state could still be the lower in a larger supercell or a hybrid.", "To scale any error here, 0.1 eV is 7.1% of this crystal's gap in HSE06. The tests and other runs of ours that the methods' notes cite mostly used earlier builds of the programs."], "on r²SCAN+rVV10": ["Aligned by the mean electrostatic potential, HSE06's valence-band top lies 0.21 eV below r²SCAN+rVV10's, and its conduction-band bottom 0.12 eV above r²SCAN+rVV10's, whose gap is 1.09 eV with the supercell's settings. Unless it is said below, a deep level stays put while those edges move, so its depth changes by that edge's shift.", "With r²SCAN+rVV10, VASP also relaxed the states that are stable or nearly so in a larger supercell, of 120 atoms whose images lie 16.7 Å apart, and corrected them likewise. That changed their energies by +0.28 eV at +4, +0.17 eV at +3, −0.05 eV at +2, +0.05 eV at +1, +0.21 eV at 0, +0.04 eV at −1 and +0.04 eV at −2. In that cell they and the perfect crystal were last relaxed with four k-points in place of one, which by itself changed their energies by up to 0.03 eV, except that a state with a trapped or a widely spread carrier kept one, and takes that change from a state without it. The results include those changes, while the structures and the relaxation that follows a capture are the first cell's. Any other charge takes the change of the nearest one that was repeated. Counting from the valence-band top, the first cell alone gave (+4/+2) at 0.56 eV; (+2/−2) at 0.62 eV. A still larger cell might move (+4/+2) by up to as much again, either way.", "The level (+4/+2) takes more than one electron at once (negative U), and there the charge +3 lies 0.22 eV higher. The level (+2/−2) takes more than one electron at once (negative U), and there the charge +1 lies 0.39 eV higher, 0 lies 0.49 eV higher and −1 lies 0.32 eV higher.", "At a charge of +2, it has 3 Se at 1.98 to 2.01 Å and 1 Sb at 2.27 Å, and one Sb atom has moved 1.4 Å away from it. At a charge of +4, it has 2 Se at 1.79 to 1.82 Å. At a charge of −2, it has 1 Se at 1.92 Å and 3 Sb at 2.18 to 2.28 Å, and one Se atom has moved 1.0 Å away from it.", "At a charge of 0 it or the atoms near it can rearrange, but the best such structure that was found misses being stable by 0.49 eV where it comes nearest: it has 2 Se at 1.97 to 2.00 Å and 2 Sb at 2.17 to 2.26 Å, and one Sb atom has moved 1.0 Å towards it.", "At a charge of +4 the defect can capture an electron from the conduction-band bottom, which frees 0.80 eV. The atoms then move, by 3.8 amu^½ Å in mass-weighted distance, and give 0.24 eV to phonons, so the emission peaks at 0.55 eV. Of that relaxation, 0.02 eV is the correction for the cell's size, mostly for the ions' polarisation beyond it. The motion and its forces are only those within the cell. By the forces that set off that motion, the phonons' mean energy is 22 meV, and so the Huang–Rhys factor is 11. That makes the band 0.17 eV wide at half its height in the cold, and 0.27 eV at 300 K. The two states' parabolas cross 0.32 eV up, which is the classical barrier to capture without light. Any error in HSE06's gap passes into these energies. This capture is at the level (+4/+3), 0.62 eV above the valence-band top and 0.80 eV below the conduction-band bottom. That isn't among the levels above, since the state at a charge of +3 misses being stable by 0.22 eV where it comes nearest. In that state, with one unpaired electron and 51% of the atoms' spin on one C, one Se and one Sb, it has 2 Se at 1.83 Å. Stiff modes rule the phonons' mean energy, so the Huang–Rhys factor is a lower bound. In our tests of an earlier version of this method in GaN, emission peaks were 0.15 to 0.9 eV too low, or 4 to 26% of its gap.", "The chemical potentials rest on energies at 0 K in r²SCAN+rVV10, by our DFT code, of the elements, the host and any competing phases, each relaxed within its symmetry and searched for lower magnetic states in small cells. Those phases were picked from lists of known and predicted crystals by earlier calculations and learned potentials' estimates, so one may have been missed. Unmeasured cells that seem to be only the host with a little of the guest weren't counted."], "on HSE06": ["Our DFT code then relaxed the perfect cell and seven of the defect's structures in HSE06, on the same lattice but without dispersion forces. The perfect cell's atoms moved by up to 0.04 Å, which gained 0.14 eV, and the defect's structures were given the same moves beforehand. The valence-band top and the gap of 1.44 eV are HSE06's by our DFT code for the crystal's own cell, whose atoms were relaxed likewise, but on a k-mesh and with its symmetry kept. That widened the gap by 0.03 eV.", "At each structure's end our DFT code searched for a lower electronic state, with the net spin free. The atoms were held in that search, so it can miss a state that is lower only once they have moved. For the states that count it found none more than 0.03 eV lower.", "With r²SCAN+rVV10, VASP also relaxed the states that are stable or nearly so in a larger supercell, of 120 atoms whose images lie 16.7 Å apart, and corrected them likewise. That changed their energies by +0.28 eV at +4, +0.17 eV at +3, −0.05 eV at +2, +0.05 eV at +1, +0.21 eV at 0, +0.04 eV at −1 and +0.04 eV at −2. In that cell they and the perfect crystal were last relaxed with four k-points in place of one, which by itself changed their energies by up to 0.03 eV, except that a state with a trapped or a widely spread carrier kept one, and takes that change from a state without it. HSE06 wasn't run in that cell, and its energies at those charges are given the same changes. A still larger cell might move a level by up to as much again, either way. Any other charge takes the change of the nearest one that was repeated.", "As the Fermi level rises through the gap, the defect's charge goes from +4 to +2, then −2. (+4/+2) lies 0.33 eV above the valence-band top and 1.11 eV below the conduction-band bottom. It takes more than one electron at once (negative U), and there the charge +3 lies 0.34 eV higher. (+2/−2) lies 0.70 eV above the valence-band top and 0.74 eV below the conduction-band bottom. It takes more than one electron at once (negative U), and there the charge +1 lies 0.47 eV higher, 0 lies 0.52 eV higher and −1 lies 0.21 eV higher.", "Counting from the valence-band top, the study from r²SCAN+rVV10's energies, in HSE06's gap of 1.41 eV on r²SCAN's structure, has (+4/+2) at 0.39 eV; (+2/−2) at 0.64 eV.", "At a charge of +2, it has 3 Se at 1.98 Å and 1 Sb at 2.24 Å, and one Sb atom has moved 1.4 Å away from it. At a charge of +4, it has 2 Se at 1.77 to 1.82 Å. At a charge of −2, it has 1 Se at 1.91 Å and 3 Sb at 2.17 to 2.24 Å, and one Se atom has moved 1.0 Å away from it.", "At a charge of 0 it can rearrange, but the best such structure that was found misses being stable by 0.52 eV where it comes nearest: it has 2 Se at 1.96 to 1.99 Å and 2 Sb at 2.15 to 2.23 Å, and one Sb atom has moved 1.0 Å towards it.", "The defect's own relaxation in HSE06 gained 0.05 eV at +4, 0.05 eV at +3, 0.04 eV at +2, 0.02 eV at +1, 0.05 eV at 0, 0.02 eV at −1 and 0.03 eV at −2.", "The following capture's numbers are only for information, and aren't settled, since one of its two states isn't counted as stable. At a charge of +4 the defect can capture an electron from the conduction-band bottom, which frees 0.77 eV. The atoms then move, by 4.2 amu^½ Å in mass-weighted distance, and give 0.27 eV to phonons, so the emission peaks at 0.50 eV. Of that relaxation, 0.03 eV is the correction for the cell's size, mostly for the ions' polarisation beyond it. The motion and its forces are only those within the cell. By the forces that set off that motion, the phonons' mean energy is 22 meV, and so the Huang–Rhys factor is 12. That makes the band 0.18 eV wide at half its height in the cold, and 0.29 eV at 300 K. The two states' parabolas cross 0.23 eV up, which is the classical barrier to capture without light. Any error in HSE06's gap passes into these energies. This capture is at the level (+4/+3), 0.67 eV above the valence-band top and 0.77 eV below the conduction-band bottom. That isn't among the levels above, since the state at a charge of +3 misses being stable by 0.34 eV where it comes nearest. In that state, with one unpaired electron and 54% of the atoms' spin on two Se, one C and one Sb, it has 2 Se at 1.82 Å, and one Sb atom has moved 0.7 Å away from it."], "on DD-RSH-CAM": ["Our DFT code then relaxed the perfect cell and seven of the defect's structures in DD-RSH-CAM, on the same lattice but without dispersion forces. The perfect cell's atoms moved by up to 0.03 Å, which gained 0.07 eV, and the defect's structures were given the same moves beforehand. The valence-band top and the gap of 1.37 eV are DD-RSH-CAM's by our DFT code for the crystal's own cell, whose atoms were relaxed likewise, but on a k-mesh and with its symmetry kept. That widened the gap by 0.02 eV. DD-RSH-CAM's share of exact exchange falls from 100% at short range to 7% at long range, which is the inverse of the crystal's electronic permittivity, and is half way between at 0.4 Å.", "At each structure's end our DFT code searched for a lower electronic state, with the net spin free. The atoms were held in that search, so it can miss a state that is lower only once they have moved. For the states that count it found none more than 0.03 eV lower.", "With r²SCAN+rVV10, VASP also relaxed the states that are stable or nearly so in a larger supercell, of 120 atoms whose images lie 16.7 Å apart, and corrected them likewise. That changed their energies by +0.28 eV at +4, +0.17 eV at +3, −0.05 eV at +2, +0.05 eV at +1, +0.21 eV at 0, +0.04 eV at −1 and +0.04 eV at −2. In that cell they and the perfect crystal were last relaxed with four k-points in place of one, which by itself changed their energies by up to 0.03 eV, except that a state with a trapped or a widely spread carrier kept one, and takes that change from a state without it. DD-RSH-CAM wasn't run in that cell, and its energies at those charges are given the same changes. A still larger cell might move a level by up to as much again, either way. Any other charge takes the change of the nearest one that was repeated.", "As the Fermi level rises through the gap, the defect's charge goes from +4 to +2, then −2. (+4/+2) lies 0.31 eV above the valence-band top and 1.06 eV below the conduction-band bottom. It takes more than one electron at once (negative U), and there the charge +3 lies 0.31 eV higher. (+2/−2) lies 0.67 eV above the valence-band top and 0.71 eV below the conduction-band bottom. It takes more than one electron at once (negative U), and there the charge +1 lies 0.43 eV higher, 0 lies 0.51 eV higher and −1 lies 0.18 eV higher.", "Counting from the valence-band top, the study from r²SCAN+rVV10's energies, in HSE06's gap of 1.4 eV, has (+4/+2) at 0.39 eV; (+2/−2) at 0.64 eV. That puts (+4/+2) 1.02 eV and (+2/−2) 0.77 eV below HSE06's conduction-band bottom.", "At a charge of +2, it has 3 Se at 1.97 to 2.00 Å and 1 Sb at 2.25 Å, and one Sb atom has moved 1.4 Å away from it. At a charge of +4, it has 2 Se at 1.78 to 1.82 Å. At a charge of −2, it has 1 Se at 1.91 Å and 3 Sb at 2.17 to 2.26 Å, and one Se atom has moved 1.0 Å away from it.", "At a charge of 0 it can rearrange, but the best such structure that was found misses being stable by 0.51 eV where it comes nearest: it has 2 Se at 1.96 to 1.99 Å and 2 Sb at 2.16 to 2.24 Å, and one Sb atom has moved 1.0 Å towards it.", "The defect's own relaxation in DD-RSH-CAM gained 0.03 eV at +4, 0.03 eV at +3, 0.03 eV at +2, 0.02 eV at +1, 0.03 eV at 0, 0.01 eV at −1 and 0.02 eV at −2.", "The following capture's numbers are only for information, and aren't settled, since one of its two states isn't counted as stable. At a charge of +4 the defect can capture an electron from the conduction-band bottom, which frees 0.75 eV. The atoms then move, by 4.1 amu^½ Å in mass-weighted distance, and give 0.25 eV to phonons, so the emission peaks at 0.50 eV. By the forces that set off that motion, the phonons' mean energy is 23 meV, and so the Huang–Rhys factor is 11. That makes the band 0.18 eV wide at half its height in the cold, and 0.28 eV at 300 K. The two states' parabolas cross 0.24 eV up, which is the classical barrier to capture without light. Any error in DD-RSH-CAM's gap passes into these energies. This capture is at the level (+4/+3), 0.62 eV above the valence-band top and 0.75 eV below the conduction-band bottom. That isn't among the levels above, since the state at a charge of +3 misses being stable by 0.31 eV where it comes nearest. In that state, with one unpaired electron and 53% of the atoms' spin on one C, two Se and one Sb, it has 2 Se at 1.82 Å."]}, "run_times": ["HSE06 single point, with a search for lower states, in our DFT code, 2 runs (60 to 61 atoms): 369 to 1,017 s each on 8 vCPUs (AMD EPYC, Intel Xeon).", "HSE06 relaxation, with a search for lower states, in our DFT code, 8 runs (60 to 61 atoms): 664 to 2,926 s each on 8 vCPUs (AMD EPYC, Intel Xeon).", "HSE06 band edges of the host in our DFT code, 2 runs (20 atoms): 50 to 68 s each on 16 vCPUs (Intel Xeon).", "HSE06 relaxation of the host's own cell in our DFT code (20 atoms): 90 s on 8 vCPUs (AMD EPYC).", "DD-RSH-CAM single point, with a search for lower states, in our DFT code, 2 runs (60 to 61 atoms): 619 to 859 s each on 8 vCPUs (Intel Xeon).", "DD-RSH-CAM relaxation, with a search for lower states, in our DFT code, 8 runs (60 to 61 atoms): 449 to 5,025 s each on 8 vCPUs (AMD EPYC, Intel Xeon).", "DD-RSH-CAM band edges of the host in our DFT code, 2 runs (20 atoms): 86 to 98 s each on 16 vCPUs (AMD EPYC, Intel Xeon).", "DD-RSH-CAM relaxation of the host's own cell in our DFT code (20 atoms): 147 s on 8 vCPUs (AMD EPYC).", "HSE06 single point of a reference in our DFT code (4 atoms): 16 s on 8 vCPUs (AMD EPYC).", "r²SCAN+rVV10 single point, with a search for lower states, in our DFT code, 4 runs (60 to 61 atoms): 62 to 190 s each on 8 vCPUs (AMD EPYC, Intel Xeon).", "r²SCAN+rVV10 single point of a reference in our DFT code (4 atoms): 10 s on 8 vCPUs (Intel Xeon)."]}